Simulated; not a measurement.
{"formula": "Nd2Br3", "space_group": "C2/m", "property": "band gap", "method": {"name": "HSE06, without phonons or spin–orbit coupling", "program": "our DFT code", "known_error": "In our tests on six semiconductors with 4f electrons in the core, HSE06's gap was narrower than the measured one, mostly an edge of absorption, by 0.35 eV on average and by up to 0.6."}, "notes": ["HSE06's band edges were sought on its k-mesh, at points where the ground state's bands lie at or near their edges, and where its own levels pointed to a narrower gap. So a place that symmetry doesn't fix is usually taken from those bands, and is only rough.", "Real 4f levels can lie within the gap, and absorb light below it.", "Coordinates of k are in the reciprocal axes of the conventional cell.", "The remaining notes are on the crystal's structure and ground state.", "Nd is calculated as trivalent, with its 4f electrons held in the core, so their moment and levels are left out. Its PAW file is pslibrary's, regenerated with an added f projector that was set by agreement with VASP.", "Nd is really divalent in salts such as its diiodide, but is held trivalent here. This crystal's salt-forming anions can't take three electrons from each Nd, so it may really hold Nd²⁺, with another gap, volume and energy, or lie above a mixture that does."], "structure": {"cell": {"a": 16.246, "b": 4.088, "c": 10.877, "beta": 117.76}, "sites": [["Nd", "4i", 0.0876, 0, 0.4478], ["Nd", "4i", 0.3621, 0, 0.2074], ["Br", "4i", 0.155, 0, 0.0121], ["Br", "4i", 0.2679, 0, 0.3802], ["Br", "4i", 0.451, 0, 0.7723]], "relaxed_in": "r²SCAN+rVV10", "starting_structure": "a calculated one from the Alexandria database"}, "values": {"band_gap_eV": 0.9, "gap_type": "indirect", "valence_top_at": "near k = (0, 0.4, 0.5)", "conduction_bottom_at": "zone-boundary point k = (0, 0, 0.5)", "least_direct_gap_eV": 1.09, "least_direct_gap_at": "zone-boundary point k = (1, 0, −0.5)"}, "ground_state": {"method": "r²SCAN+rVV10", "program": "our DFT code", "energy_above_hull_meV_per_atom": 0, "band_gap_eV": 0.53, "magnetic_order_without_4f_moments": "none"}, "run_times": {"this_property": ["Our DFT code, HSE06 single point with band energies (10 atoms, 54 k-points, bands at 7 k-points): 2.7 min on 16 vCPUs (AMD EPYC)."]}}